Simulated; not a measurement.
{"property": "hyperfine couplings of a paramagnetic defect, as ESR and ENDOR would see them", "host": "hafnon, HfSiO₄", "formula": "HfSiO4", "defect": "Si on a site of Hf next to an interstitial H", "symbol": "Si_Hf–H_i", "charge": 0, "spin_S": "1/2", "method": "Every coupling is calculated by DFT, and not measured, in the plane-wave PAW program VASP 6.6.1 (a patched build), with the tensors as in Szász, Hornos, Marsman and Gali (Phys. Rev. B 88, 075202). Each is under its method's name: the screened hybrid HSE06; DD-PBE0, an unscreened hybrid with a share of 1/ε∞ = 0.269 of exact exchange (with ε∞ from r²SCAN in our DFT code); the meta-GGA r²SCAN; or the GGA PBEsol. With less exact exchange a trapped carrier tends to spread further. The cell has 180 sites, on r²SCAN's lattice from our DFT code, with the Γ point alone, a cutoff of 400 eV and the PAW files H, Hf_sv, O and Si_GW. The starting structure and the spin came from an earlier search over sites, shapes and spins, in r²SCAN and HSE06 in our DFT code. HSE06 relaxed it at that spin, aiming at forces under 0.05 eV/Å. Each method was then made self-consistent at that one structure and spin, from HSE06's orbitals. The contact term includes VASP's perturbative term for the core's polarisation at O, which VASP finds with a GGA's potential in every method. It leaves out the frozen core's polarisation at Hf and Si. No quadrupole coupling is given for Hf, as the field gradient there depends too much on the PAW file or on spin–orbit coupling. The calculation is scalar-relativistic, with no spin–orbit coupling, and so has no g shift and no orbital term. It has no vibrations either. Nuclear spins, moments and abundances are from EasySpin's table, after Stone (IAEA INDC(NDS)-0658 and 0650).", "lab_check": "For nuclei other than transition-metal guests' own, the method passed its check against 73 measured couplings of 45 centres: HSE06's median error in a coupling's size was 7%, with 65 within 30%. DD-PBE0's was 7%, r²SCAN's 10% and PBEsol's 19%. HSE06's median error in 16 measured quadrupole couplings' sizes was 8%, and 58 of 71 centres had the point group of their source's model. Signs weren't checked, and many of the measured values were read from abstracts or from others' tables. Another 8 measured centres have no finished calculation.", "known_error": "In tests in HSE06 on a few centres, the largest coupling of the atom with the most spin changed by up to 7% in a cell twice as large (5 centres, in SiC, AlN, Si₃N₄ and HfO₂), by up to 3% with a higher cutoff and finer grids (9 centres), and by under 1% when relaxed further (10). In the first two of those tests, weaker couplings changed by up to 11% and 6%. All of those were at the Γ point. For five more centres in smaller cells of InGaZnO₄, In₂O₃ and ZnO, three of them at a mean-value point, the higher cutoff and finer grids changed none by over 4%. In narrower gaps the spin reaches further, and the errors are larger: for Se⁺ in Si, in PBEsol, 512 sites on a mesh changed the nearest Si's coupling by about 20%, and a weaker one by over a factor of two. Each PAW file was tested on a few small radicals or free ions, against all-electron X2C in PySCF in the same functional, with the coupling's operator by our own code. Each isotope below has VASP's error in a for the worst test with s-like spin, and for the worst with pure p or d spin, whose a comes from polarisation alone, where there was such a test. Those errors are percentages of the all-electron HSE06 value, and a positive one lies on the side away from zero. With p or d spin, much of r²SCAN's and PBEsol's difference from HSE06 in a is this error in the core's treatment, so b and the atoms' spins compare the functionals more fairly. The field gradients weren't tested in that way. Quadrupole couplings of B, Zn, Ga, Ge and In may be somewhat off. Searching 61 defects again, with three times the random moves, found a lower state at 7 of their 183 stable charges (4%).", "definitions": "Couplings are for H = S·A·I, with the state's whole spin S, and include the sign of the isotope's magnetic moment. The isotropic part a is the contact term. The axial part b is half of the dipolar principal value of largest size, so an axial tensor has a + 2b along its axis and a − b across it. At g = 2, 28.0 MHz splits a line by 1 mT. Vzz is the electric field gradient's principal value of largest size, and η is |Vxx − Vyy|/|Vzz|. In the methods other than HSE06, b and Vzz are from the principal values whose axes lie nearest to HSE06's. An atom's spin is the net spin, in electrons, of all the space that is nearer to it than to any other atom, so a vacancy's is shared among its neighbours. The parts by angular momentum are those within its PAW sphere, which misses much of a diffuse orbital and can take in some of a neighbour's. Places are in Å from the defect's middle. They and the axes are in the Cartesian frame of the primitive cell below. A small v is a vacancy.", "notes": ["In the search this charge was never the lowest, at any Fermi level in the gap, so it would be seen only out of equilibrium, as after light or irradiation."], "structure_in_HSE06": {"in_words": "One H lies between the sites, with 1 O at 0.98 Å. One Si lies 0.72 Å from an 8-fold site of Hf, with 3 O at 1.68 to 1.74 Å. Those two atoms are 2.31 Å apart.", "atoms_as_element_x_y_z_spin": ["H -0.95 0.48 0.45 0.10", "Si 0.95 -0.48 -0.45 0.56", "O -1.79 0.00 0.28 0.03", "O 2.49 -0.24 0.18 0.04", "O 0.59 -2.14 -0.62 0.05", "O 1.57 -0.20 -2.04 0.03", "O 0.32 1.19 1.89 0.02", "O 0.44 2.00 -0.55 0.06", "Si -3.00 -0.09 1.38 0.00", "O 0.46 -1.38 1.81 0.04", "O -0.93 -0.15 -2.20 0.03", "Si 0.39 -0.12 2.81 0.00", "Si 0.33 -0.12 -3.17 0.00", "O -1.69 3.17 0.92 0.00", "O -2.95 1.12 2.45 0.00", "Hf -2.90 -0.09 -1.71 0.00"]}, "spin_on_all_atoms_by_element": {"HSE06": {"H": 0.1, "Hf": 0.0, "O": 0.32, "Si": 0.57}, "DD-PBE0": {"H": 0.1, "Hf": 0.0, "O": 0.32, "Si": 0.57}, "r²SCAN": {"H": 0.1, "Hf": 0.01, "O": 0.32, "Si": 0.58}, "PBEsol": {"H": 0.1, "Hf": 0.01, "O": 0.35, "Si": 0.55}}, "isotopes": {"²⁹Si": {"I": "1/2", "γ/2π_MHz/T": -8.465, "natural_abundance_percent": 4.6832, "tests_on_radicals": {"with s-like spin": {"all_electron_a_in_HSE06_MHz": -416, "VASP's_error_percent": {"HSE06": 1, "r²SCAN": -5, "PBEsol": 2}}, "with pure p spin": {"all_electron_a_in_HSE06_MHz": -145, "VASP's_error_percent": {"HSE06": 3, "r²SCAN": -15, "PBEsol": 8}}, "VASP's_error_in_b_in_HSE06_percent": -1}}, "¹H": {"I": "1/2", "γ/2π_MHz/T": 42.577, "natural_abundance_percent": 99.9885, "tests_on_radicals": {"with s-like spin": {"all_electron_a_in_HSE06_MHz": 1440, "VASP's_error_percent": {"HSE06": 0, "r²SCAN": 1, "PBEsol": 0}}}}, "¹⁷O": {"I": "5/2", "γ/2π_MHz/T": -5.774, "Q_barn": -0.0256, "natural_abundance_percent": 0.038, "tests_on_radicals": {"with s-like spin": {"all_electron_a_in_HSE06_MHz": -275, "VASP's_error_percent": {"HSE06": 3, "r²SCAN": 15, "PBEsol": 6}}, "with pure p spin": {"all_electron_a_in_HSE06_MHz": -58.8, "VASP's_error_percent": {"HSE06": 5, "r²SCAN": 69, "PBEsol": 19}}, "VASP's_error_in_b_in_HSE06_percent": 2}}, "¹⁷⁷Hf": {"I": "7/2", "γ/2π_MHz/T": 1.728, "Q_barn": 3.37, "natural_abundance_percent": 18.6, "tests_on_radicals": {"with pure d spin": "none", "with s-like spin": {"all_electron_a_in_HSE06_MHz": 511, "VASP's_error_percent": {"HSE06": 10, "r²SCAN": 10, "PBEsol": 12}}, "VASP's_error_in_b_in_HSE06_percent": -7}}}, "about_the_shells": "No symmetry was imposed on the runs. The approximate point group has those of the crystal's operations that keep the nearby atoms within 0.07 Å (0.2 Å in a flexible network, if its bonds match), and the main spins and their couplings within 15%, in HSE06 or on a mesh if one was run. Spins and tensors are averaged over it, since the supercell and its k-point often have less symmetry than the defect. Where they split like nuclei by more than that, the group found is too low. A shell is the nuclei of one element that lie about as far from the defect's middle and whose principal values match within about 5% of the largest, by symmetry or by chance. Its values are their mean, and its place, neighbours and axis are those of one of them. Only the defect's own atoms, those with the most spin and the most strongly coupled are given, and none that lies nearly as close to the defect's image in the next cell. The values are for one frozen structure, whose spin can be gathered on fewer atoms than ESR finds. A real centre that hops or tunnels between like distortions shows their average, and one on another of the host's sites may differ.", "approximate_point_group": "C1", "shells": [{"nucleus": "²⁹Si", "count": 1, "role": "the defect's own and the one with the most spin in HSE06", "place_Å": "0.95 -0.48 -0.45", "neighbours": "3 O at 1.68 to 1.74 Å", "spin_on_each_atom": {"HSE06": 0.556, "DD-PBE0": 0.558, "r²SCAN": 0.56, "PBEsol": 0.523}, "spin_in_its_sphere_in_HSE06": {"s": 0.216, "p": 0.165, "d": 0.008}, "isotropic_a_MHz": {"HSE06": -2046, "DD-PBE0": -2057, "r²SCAN": -2031, "PBEsol": -1944}, "axial_b_MHz": {"HSE06": -57.0, "DD-PBE0": -57.4, "r²SCAN": -56.9, "PBEsol": -51.1}, "principal_values_in_HSE06_MHz": [-2160, -1990, -1988], "axis_of_b_in_HSE06": "0.77 -0.50 -0.39"}, {"nucleus": "¹H", "count": 1, "role": "the defect's own", "place_Å": "-0.95 0.48 0.45", "from_the_nearest_atom_with_the_most_spin_Å": 2.31, "neighbours": "1 O at 0.98 Å", "spin_on_each_atom": {"HSE06": 0.099, "DD-PBE0": 0.099, "r²SCAN": 0.098, "PBEsol": 0.095}, "spin_in_its_sphere_in_HSE06": {"s": -0.002, "p": 0.004}, "isotropic_a_MHz": {"HSE06": -9.65, "DD-PBE0": -9.9, "r²SCAN": -8.69, "PBEsol": -4.29}, "axial_b_MHz": {"HSE06": 12.7, "DD-PBE0": 12.7, "r²SCAN": 12.8, "PBEsol": 11.7}, "principal_values_in_HSE06_MHz": [-26.2, -18.5, 15.7], "axis_of_b_in_HSE06": "0.91 -0.26 -0.32"}, {"nucleus": "¹⁷O", "count": 1, "place_Å": "0.44 2.00 -0.55", "from_the_nearest_atom_with_the_most_spin_Å": 2.54, "neighbours": "1 Si at 1.61 Å and 1 Hf at 2.15 Å", "spin_on_each_atom": {"HSE06": 0.059, "DD-PBE0": 0.058, "r²SCAN": 0.058, "PBEsol": 0.064}, "spin_in_its_sphere_in_HSE06": {"s": 0.009, "p": 0.038}, "isotropic_a_MHz": {"HSE06": -77.7, "DD-PBE0": -78.0, "r²SCAN": -83.2, "PBEsol": -75.5}, "core's_part_of_a_in_HSE06_MHz": 5.15, "axial_b_MHz": {"HSE06": -7.78, "DD-PBE0": -7.78, "r²SCAN": -7.9, "PBEsol": -8.2}, "principal_values_in_HSE06_MHz": [-93.3, -70.0, -69.8], "axis_of_b_in_HSE06": "-0.01 1.00 -0.01", "quadrupole_coupling_eQVzz/h_MHz": {"HSE06": -2.38, "DD-PBE0": -2.39, "r²SCAN": -2.24, "PBEsol": -2.14}, "η_in_HSE06": 0.98}, {"nucleus": "¹⁷O", "count": 1, "place_Å": "0.59 -2.14 -0.62", "from_the_nearest_atom_with_the_most_spin_Å": 1.7, "neighbours": "2 Si at 1.66 to 1.70 Å and 1 Hf at 2.35 Å", "spin_on_each_atom": {"HSE06": 0.048, "DD-PBE0": 0.048, "r²SCAN": 0.047, "PBEsol": 0.049}, "spin_in_its_sphere_in_HSE06": {"s": 0.007, "p": 0.034}, "isotropic_a_MHz": {"HSE06": -65.9, "DD-PBE0": -66.1, "r²SCAN": -66.5, "PBEsol": -63.9}, "core's_part_of_a_in_HSE06_MHz": 4.96, "axial_b_MHz": {"HSE06": -7.78, "DD-PBE0": -7.8, "r²SCAN": -7.71, "PBEsol": -7.53}, "principal_values_in_HSE06_MHz": [-81.4, -58.2, -58.0], "axis_of_b_in_HSE06": "-0.27 0.96 0.08", "quadrupole_coupling_eQVzz/h_MHz": {"HSE06": -4.97, "DD-PBE0": -4.98, "r²SCAN": -4.79, "PBEsol": -4.62}, "η_in_HSE06": 0.61}, {"nucleus": "¹⁷O", "count": 1, "place_Å": "2.49 -0.24 0.18", "from_the_nearest_atom_with_the_most_spin_Å": 1.68, "neighbours": "2 Si at 1.66 to 1.68 Å and 1 Hf at 2.31 Å", "spin_on_each_atom": {"HSE06": 0.041, "DD-PBE0": 0.041, "r²SCAN": 0.04, "PBEsol": 0.042}, "spin_in_its_sphere_in_HSE06": {"s": 0.006, "p": 0.031}, "isotropic_a_MHz": {"HSE06": -50.4, "DD-PBE0": -50.6, "r²SCAN": -50.7, "PBEsol": -49.5}, "core's_part_of_a_in_HSE06_MHz": 4.73, "axial_b_MHz": {"HSE06": -7.14, "DD-PBE0": -7.15, "r²SCAN": -7.03, "PBEsol": -6.93}, "principal_values_in_HSE06_MHz": [-64.7, -43.6, -43.0], "axis_of_b_in_HSE06": "0.98 -0.16 -0.10", "quadrupole_coupling_eQVzz/h_MHz": {"HSE06": -5.03, "DD-PBE0": -5.04, "r²SCAN": -4.84, "PBEsol": -4.68}, "η_in_HSE06": 0.62}, {"nucleus": "¹⁷O", "count": 1, "place_Å": "-1.79 0.00 0.28", "from_the_nearest_atom_with_the_most_spin_Å": 2.87, "neighbours": "1 H at 0.98 Å, 1 Si at 1.64 Å and 1 Hf at 2.28 Å", "spin_on_each_atom": {"HSE06": 0.026, "DD-PBE0": 0.026, "r²SCAN": 0.027, "PBEsol": 0.026}, "spin_in_its_sphere_in_HSE06": {"s": 0.004, "p": 0.02}, "isotropic_a_MHz": {"HSE06": -39.1, "DD-PBE0": -39.2, "r²SCAN": -41.9, "PBEsol": -38.2}, "core's_part_of_a_in_HSE06_MHz": 2.91, "axial_b_MHz": {"HSE06": -4.79, "DD-PBE0": -4.83, "r²SCAN": -5.12, "PBEsol": -4.65}, "principal_values_in_HSE06_MHz": [-48.7, -34.6, -34.0], "axis_of_b_in_HSE06": "0.99 -0.10 -0.04", "quadrupole_coupling_eQVzz/h_MHz": {"HSE06": -6.35, "DD-PBE0": -6.36, "r²SCAN": -6.29, "PBEsol": -5.89}, "η_in_HSE06": 0.86}, {"nucleus": "¹⁷O", "count": 1, "place_Å": "0.46 -1.38 1.81", "from_the_nearest_atom_with_the_most_spin_Å": 2.47, "neighbours": "1 Si at 1.61 Å and 1 Hf at 2.05 Å", "spin_on_each_atom": {"HSE06": 0.042, "DD-PBE0": 0.042, "r²SCAN": 0.041, "PBEsol": 0.046}, "spin_in_its_sphere_in_HSE06": {"s": 0.003, "p": 0.028}, "isotropic_a_MHz": {"HSE06": -26.5, "DD-PBE0": -26.7, "r²SCAN": -29.5, "PBEsol": -24.0}, "core's_part_of_a_in_HSE06_MHz": 4.51, "axial_b_MHz": {"HSE06": -6.19, "DD-PBE0": -6.2, "r²SCAN": -6.2, "PBEsol": -6.3}, "principal_values_in_HSE06_MHz": [-38.9, -20.4, -20.3], "axis_of_b_in_HSE06": "0.01 -0.50 0.86", "quadrupole_coupling_eQVzz/h_MHz": {"HSE06": -3.26, "DD-PBE0": -3.27, "r²SCAN": -3.04, "PBEsol": -2.91}, "η_in_HSE06": 0.46}, {"nucleus": "¹⁷⁷Hf", "count": 1, "place_Å": "0.41 6.46 -0.17", "from_the_nearest_atom_with_the_most_spin_Å": 6.97, "neighbours": "8 O at 2.07 to 2.27 Å", "spin_on_each_atom": {"HSE06": 0.001, "DD-PBE0": 0.001, "r²SCAN": 0.001, "PBEsol": 0.001}, "spin_in_its_sphere_in_HSE06": {"d": 0.001}, "isotropic_a_MHz": {"HSE06": 1.96, "DD-PBE0": 1.92, "r²SCAN": 2.17, "PBEsol": 3.01}, "axial_b_MHz": {"HSE06": 0.12, "DD-PBE0": 0.12, "r²SCAN": 0.12, "PBEsol": 0.17}, "principal_values_in_HSE06_MHz": [2.2, 1.86, 1.83], "axis_of_b_in_HSE06": "0.06 0.96 0.27"}], "agreement_between_methods": {"about": "Each is against HSE06. The overlap is 1 − Σ|s − s′|/Σ(|s| + |s′|) over all atoms, and is 1 where their spins are the same. The counts and the mean are over the shells above that have a principal value of 5 MHz or more in HSE06, and the mean is of the changes' sizes, in the principal value whose axis lies nearest to that of HSE06's largest. DD-PBE0 has nearly HSE06's share of exact exchange in this host, so their agreement is little test.", "DD-PBE0": {"overlap_of_the_atoms'_spins": 1.0, "shells_with_the_same_sign_of_a": "7 of 7", "same_strongest_shell": true, "mean_change_in_the_largest_principal_value_percent": 0}, "r²SCAN": {"overlap_of_the_atoms'_spins": 0.99, "shells_with_the_same_sign_of_a": "7 of 7", "same_strongest_shell": true, "mean_change_in_the_largest_principal_value_percent": 3}, "PBEsol": {"overlap_of_the_atoms'_spins": 0.96, "shells_with_the_same_sign_of_a": "7 of 7", "same_strongest_shell": true, "mean_change_in_the_largest_principal_value_percent": 6}}, "host_crystal": {"space_group": "I4_1/amd", "primitive_cell_Å": ["3.2906 3.2906 2.9854", "-3.2906 -3.2906 2.9854", "3.2906 -3.2906 -2.9854"], "supercell_matrix": [[3, 1, 1], [-1, 0, 2], [-2, -3, -2]], "nearest_image_Å": 13.7}, "run_times": ["a rough start in PBEsol or PBEsol+U, an HSE06 relaxation, and the couplings in HSE06 and then in the three other methods, in VASP (181 atoms): 12,634 s on 16 vCPUs (AMD EPYC)."]}